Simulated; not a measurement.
{"formula": "PtCu6Au", "space_group": "P4/mmm", "property": "optical response and colour of a metal", "method": {"name": "r²SCAN", "program": "our DFT code", "known_error": "In our tests on 21 metals, its reflectance near 633 nm missed the measured one by 4 percentage points in the median, but by 19 to 28 in copper, TiN and AuAl₂, and in an earlier test by 38 in VN."}, "notes": ["The spectrum is that of independent particles, without local fields or spin–orbit coupling. The free electrons' damping isn't calculated, but taken as 0.1 eV. The transitions between bands are smeared by 0.1 eV, and their lifetimes, which would smooth peaks and dips, are left out.", "A reflectance is a flat surface's at normal incidence, and the colour is that of its mirror reflection in daylight. They and ε are means over polarisations. The film is free-standing and has that mean ε, and the sunlight is AM1.5G. The sphere is far smaller than the wavelength, and a value for a range is a mean over photon energy.", "r²SCAN puts the filled d bands of Cu too high, so any transitions from them begin too low, in a true metal by some tenths of an eV.", "The lowest plasmon is taken as the first energy at which ε₁ rises through zero with an ε₂ under 2, or under 5 if that zero is sharp."], "structure": {"cell": {"a": 3.714, "c": 7.39}, "sites": [["Pt", "1a", 0, 0, 0], ["Cu", "1c", 0.5, 0.5, 0], ["Cu", "1d", 0.5, 0.5, 0.5], ["Cu", "4i", 0, 0.5, 0.2456], ["Au", "1b", 0, 0, 0.5]], "relaxed_in": "r²SCAN", "starting_structure": "a calculated one from the Alexandria database"}, "values": {"unscreened_plasma_energy_of_free_electrons_eV": 6.33, "least_unscreened_plasma_energy_over_polarisations_eV": 6.27, "polarisation_of_plasmon_and_onset": "none, as they are those of the mean ε", "lowest_plasmon_eV": null, "interband_onset_eV": null, "reflectance_percent": {"450 nm": 58, "550 nm": 64, "633 nm": 69, "650 nm": 70}, "permittivity_at_633_nm": {"ε1": -13, "ε2": 15}, "interband_ε2": {"0.5 eV": 59, "0.75 eV": 79, "1 eV": 39, "1.25 eV": 23, "1.5 eV": 21, "2 eV": 14, "3 eV": 9.2, "5 eV": 4.9}, "plasmonic_quality_−ε1/ε2_at_633_nm": 0.84, "colour_CIELAB": {"L*": 84, "a*": 2, "b*": 6, "C*": 6}, "sunlight_absorbed_by_an_opaque_piece_percent": 28, "daylight_through_a_10_nm_film_percent": 29, "width_of_hyperbolic_range_eV": 0.0, "absorption_of_a_small_sphere_in_water_um2_per_um3": {"400 to 700 nm": 21, "700 to 1350 nm": 3.5}, "mean_interband_ε2_from_800_to_2500_nm": 44}, "ground_state": {"method": "r²SCAN", "program": "our DFT code", "energy_above_hull_meV_per_atom": 0, "magnetic_order": "none"}, "repeats": [{"of": "a metal's optical spectrum", "report": ["Where the record gives no value, any figure that this repeat has for it isn't a value either.", "Optical spectrum by independent particles, in VASP with r²SCAN, on the structure that r²SCAN relaxed in our DFT code, without local fields or spin–orbit coupling. It takes from our DFT code what the highest bands add to ε₁. The free electrons' damping isn't calculated, but taken as 0.1 eV. VASP smears the transitions by 0.23 eV, against 0.1 in our DFT code, so more of the lowest ones' absorption can show at 0.5 eV.", "The free electrons' plasma energy is 6.05 eV (6.1 across c and 5.9 along c). The mean ε₁ first rises through zero at 8.72 eV, but with an ε₂ of 2.8 that is too damped to count as a plasmon. With such a loss a zero counts only if its width is under a fifth of its energy, and this one's width is more than that energy. The mean ε has no plasmon up to 24 eV.", "The transitions between bands give a mean ε₂ of 84 at 0.5 eV, 39 at 1 eV, 14 at 2 eV, 9.4 at 3 eV and 4.9 at 5 eV. It is already over 1 at 0.3 eV, the lowest energy that is looked at, so no onset is given.", "At 633 nm (1.96 eV) the mean ε is −13 + 15i, so that −ε₁/ε₂ is 0.90, and a flat surface reflects 71%, as a mean over polarisations.", "It reflects 56% at 450 nm, 64% at 550 nm and 71% at 650 nm. In daylight that is a lightness L* of 84, with a* = 2 (red is positive and green negative) and b* = 7 (yellow is positive and blue negative), for a chroma of 8.", "An opaque piece absorbs 29% of sunlight (AM1.5G), and a free film 10 nm thick, with its ε averaged over directions, would pass 30% of daylight.", "A sphere of it in water, far smaller than the wavelength, has a cross-section for absorption, in μm² for each μm³, of 21 from 400 to 700 nm and 3.7 from 700 to 1350 nm, as means over photon energy. It has no strong, clear peak between 0.5 and 5 eV, but rises to 88 by 5 eV. The sphere's plasmon needs ε₁ near −3.5 and a small ε₂.", "From 800 to 2500 nm the transitions between bands give a mean ε₂ of 45. Within that range their ε₂ is 84 at 0.5 eV, 72 at 0.75 eV, 39 at 1 eV, 21 at 1.25 eV and 22 at 1.5 eV.", "Between 0.3 and 8 eV, ε₁ has opposite signs for two polarisations over no range that is 0.05 eV wide, so it isn't hyperbolic.", "These values are from the mean of the spectra on several k-meshes, whose plasma energies are 5.9, 6.1 and 6.1 eV."]}], "notes_on_the_results": {"notes": ["The free electrons' plasma energy is 6.33 eV (6.4 across c and 6.3 along c). The mean ε₁ first rises through zero at 8.66 eV, but with an ε₂ of 2.9 that is too damped to count as a plasmon. With such a loss a zero counts only if its width is under a fifth of its energy, and this one's width is more than that energy. The mean ε has no plasmon up to 24 eV.", "Up to 8 eV, the mean ε₂ of the transitions between bands has a local peak of 80 at 0.8 eV. It is already over 1 at 0.3 eV, the lowest energy that is looked at, so no onset is given.", "The absorption of a small sphere of it in water has no strong, clear peak between 0.5 and 5 eV, but rises to 89 μm² per μm³ by 5 eV. The sphere's plasmon needs ε₁ near −3.5 and a small ε₂."]}, "run_times": {"this_property": ["Our DFT code, r²SCAN single point with independent-particle optics (8 atoms, 576 k-points, 116 bands, k·p interpolation between the k-points): 74 s on 4 vCPUs (AMD EPYC)."]}}